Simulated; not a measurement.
{"formula": "CaGeO3", "space_group": "R-3", "property": "refractive index and optical absorption", "method": {"name": "r²SCAN by independent particles, moved to HSE06's gap, without excitons, local fields, phonons or spin–orbit coupling", "program": "dft", "known_error": "In our tests on 54 crystals with direct gaps over 1.2 eV, it missed the refractive index measured below the gap by 3% on average, while Abbe numbers were about a quarter too high, and absorption near the edge was often only half the measured."}, "notes": ["Coordinates of k are in the reciprocal axes of the conventional cell.", "The remaining notes are on the crystal's structure and ground state.", "The gap in r²SCAN is typically 20 to 30% too narrow, by our tests."], "values": {"refractive_index_at_long_wavelengths": 1.84, "electronic_permittivity": 3.38, "refractive_index_at_589_nm": 1.86, "refractive_index_at_589_nm_by_polarisation": {"across c": 1.87, "along c": 1.84}, "birefringence_at_long_wavelengths": 0.027, "birefringence_at_589_nm": 0.029, "abbe_number": 53, "onset_of_direct_absorption_at_1_per_μm_eV": 6.16, "onset_above_band_gap_eV": 0.38, "onset_of_direct_absorption_at_10_per_μm_eV": 6.56, "direct_absorption_at_589_nm_per_μm": 0, "efficiency_of_an_ideal_solar_cell_0.5_μm_thick_by_direct_absorption_percent": 0.0}, "structure": {"cell": {"a": 5.146, "c": 15.143}, "sites": [["Ca", "6c", 0, 0, 0.1352], ["Ge", "6c", 0, 0, 0.3408], ["O", "18f", 0.0098, 0.398, 0.9287]], "relaxed_in": "r²SCAN", "starting_structure": "a calculated one from the Open Quantum Materials Database"}, "ground_state": {"method": "r²SCAN", "program": "dft", "energy_above_hull_meV_per_atom": 83, "magnetic_order": "none"}, "notes_on_the_results": {"notes": ["Every transition is moved up by 1.06 eV, which makes the least direct gap 6.15 eV, as in HSE06. The band gap in HSE06 is 5.78 eV, and without phonons nothing is absorbed between the two.", "The transition across r²SCAN's least direct gap, at a point near k = (0.03, 0.01, 0.05), is allowed: its Kane energy 2|p|²/m is 1.53 eV, as a mean over polarisations (2.3 across c and 0.04 along c). That is summed over the 2 transitions within about 0.03 eV of the lowest. Another strong transition lies only 0.10 eV higher, and isn't counted.", "The polarisations' onsets lie close together: their spread, from where one reaches 1 per μm to where all do, is 0.05 eV.", "Up to 13 eV, the mean ε₂, smoothed by 0.1 eV, has peaks of 2.7 at 7.7 eV, 3.9 at 9.0 eV and 4.9 at 11.0 eV.", "The onsets share the error of HSE06's gap. In our tests on crystals other than halides to which it gave 4 to 6 eV, HSE06 missed 14 measured band gaps by 0.4 eV on average, nearly always too narrow, and 28 edges of absorption by as much, either way.", "The remaining notes are on the crystal's structure and ground state.", "The crystal lies 83 meV per atom above another structure of this formula, one from the Materials Project in space group I4_1/a."]}, "run_times": {"this_property": ["HSE06 single point with band energies (10 atoms, 4×4×4 k-mesh, bands at 3 k-points): 13 s on 16 vCPUs (AMD EPYC).", "r²SCAN single point with independent-particle optics (10 atoms, 196 k-points, 80 bands, k·p interpolation between the k-points): 42 s on 4 vCPUs (AMD EPYC).", "r²SCAN single point with independent-particle optics (10 atoms, 196 k-points, 1 k-point for the optics, 29 empty bands): 8 s on 4 vCPUs (AMD EPYC).", "Together these used 6.8 vCPU-minutes."]}}